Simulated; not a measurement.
{"formula": "NiF2", "space_group": "P4_2/mnm", "property": "the elastic constants, and the bulk, shear and Young's moduli", "method": {"name": "small strains, starting from the crystal as relaxed in OFR2", "program": "VASP 6.6.1", "run_in": "OFR2", "as_run": ["VASP strained the relaxed crystal, in OFR2."], "in_general": "The cell is strained slightly along each independent direction, its atoms are relaxed, and the elastic constants are read from the stresses, in the ground state's own method and magnetic order. The moduli are Hill's means for a dense polycrystal at 0 K. They say how a perfect crystal gives at first, and nothing of when it yields or breaks. Our DFT code, VASP or ABINIT gives the forces and stresses, and our own scripts fit the constants to them. Outside our DFT code they also relax the atoms, and they correct VASP's stress for its cutoff."}, "notes": ["VASP strained the relaxed crystal, in OFR2."], "caution": "Some of these results are doubtful; see the notes after them.", "structure": {"cell": {"a": 4.628, "c": 3.058}, "sites": [["Ni", "2a", 0, 0, 0], ["F", "4f", 0.3031, 0.3031, 0]], "relaxed_in": "OFR2", "starting_structure": "a measured one from the Crystallography Open Database"}, "values": {"bulk_modulus_in_GPa": null, "shear_modulus_in_GPa": null, "Young's_modulus_in_GPa": null}, "notes_on_the_results": {"notes": ["Stiffness: no reliable result. A strained cell lies 0.5 meV per atom higher than it would if its stress were linear in the strain, so the stresses give no reliable elastic constants. That can happen where a strain lets an open shell's orbitals or spins settle into another state, or where the crystal is near an instability.", "A linear fit to the stresses all the same gives, in GPa, C₁₁ = 144, C₁₂ = 121, C₁₃ = 100, C₃₃ = 228, C₄₄ = 41.6, C₆₆ = 102 (atoms relaxed under strains of about 1%, x along a and y in the plane of a and b). Hill's mean of those gives a bulk modulus of 127 GPa and a shear modulus of 40.2 GPa. These numbers may be far off, and don't count as results."]}, "run_times": {"this_calculation": ["The learned potential PET-OMat, finite-difference Hessian to precondition DFT's relaxation, 5 runs (6 atoms): 10 s each on 4 vCPUs (AMD EPYC), summing to 50 s.", "VASP, OFR2 relaxation in a fixed cell for the elastic constants, 5 runs (6 atoms, 300 k-points, spin-polarised): from 88 s (2 steps) to 5.0 min (3 steps) on 16 vCPUs, summing to 15 min.", "Together these used 4.1 vCPU-hours."]}}